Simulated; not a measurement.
{"material": "amorphous Mg₀.₆Ta₀.₄O₁.₆ on 4H-SiC", "family": "amorphous insulators on GaN and silicon carbide", "design": {"channel": "4H-SiC", "host": "Mg", "guest": "Ta", "share": 0.4, "nitrogen": 0}, "what": "one periodic stack of amorphous Mg₀.₆Ta₀.₄O₁.₆ and 4H-SiC(0001), with two interfaces", "formula": "Mg24Ta16C120H24O76Si120", "method": "Quenched from the melt with the learned potential PET-MAD, and partly relaxed in r²SCAN with the channel's inner planes held. The barriers use this stack's line-up, HSE06 edges for the channel, and dielectric-dependent PBE0 edges for the vibrating glass. The channel is two mirrored halves, whose backs are capped with hydrogen and face each other across a gap.", "check_against_measurements": {"summary": "Barriers for holes were compared with 18 photoemission values from three groups, mostly of simple oxides on GaN. A change of insulator within one group's values was 0.63 eV off, against 1.03 eV for predicting no change, but among the metal oxides alone it was hardly better than predicting no change. Barriers for electrons failed the same check (1.6 eV off, no better than no change), and oxynitrides, the interface's own dipole and the other properties are unchecked.", "properties": {"barrier for holes": {"bar": "missed, with an error in a change of 0.63 eV, where 0.5 was allowed and predicting no change gives 1.03", "least_change_taken_as_resolved": "0.65 eV"}}, "failed": {"barrier for electrons": "an error in a change of 1.63 eV, against a bar of 0.50 and 1.60 for predicting no change"}}, "known_limit": "Against 12 measured cases on GaN and SiC, ten of this method's conduction edges were within about 0.8 eV, as often high as low. MgO's was about 3 eV too low, and that of an oxide of Al and Ti 1.5 eV too high. So a change in the barrier for electrons between insulators was no better than predicting none.", "caveats": ["By our own rule, a cell is partly crystallised if its cations' strongest Bragg peak is over half a perfect crystal's. Glassy ones have 0.15 to 0.4 of it, and some lie between.", "The hybrid's gaps of these glasses can miss those of real films by about 2 eV either way. Silica's is 9.9 eV against a measured 8.9 (Afanas'ev and Stesmans, 2000), and MgO's barriers on GaN are 2.3 eV for holes and 0.1 for electrons, against a measured 1.2 and 2.8 (Supardan and colleagues, 2019)."], "why_null": "On GaN, this method put the conduction edge about 3 eV too low for MgO, and 1.5 eV too high for an oxide of Al and Ti, so it gives no barrier for electrons for insulators like those.", "quench_ps": 13.8, "partly_crystallised": false, "strongest_bragg_peak_of_the_cations": 0.398, "barriers_ev": {"electrons": null, "holes": 3.442}, "r2scan_gap_at_one_k_point_ev": 2.075, "largest_force_left_ev_angstrom": 0.04, "structure_from_learned_potential": {"lattice_angstrom": [[9.228, 5.328, 0.0], [-9.228, 5.328, 0.0], [0.0, 0.0, 45.809]], "sites_fractional": [["Si", 0.0018, 0.5052, 0.5982], ["Si", 0.1654, 0.8338, 0.5978], ["Si", 0.9985, 0.002, 0.5988], ["Si", 0.169, 0.3332, 0.598], ["Si", 0.3333, 0.6661, 0.5987], ["Si", 0.3337, 0.1702, 0.5983], ["Si", 0.5003, 0.499, 0.5985], ["Si", 0.6648, 0.8355, 0.5983], ["Si", 0.5022, 0.0011, 0.598], ["Si", 0.6692, 0.3366, 0.5988], ["Si", 0.8358, 0.6697, 0.5984], ["Si", 0.8301, 0.1673, 0.5981], ["C", 0.1682, 0.6684, 0.5843], ["C", 0.3339, 0.0018, 0.5857], ["C", 0.1659, 0.1666, 0.5842], ["C", 0.3345, 0.4997, 0.5844], ["C", 0.4989, 0.833, 0.5843], ["C", 0.5018, 0.3348, 0.5845], ["C", 0.667, 0.6681, 0.5855], ["C", 0.8314, 0.0013, 0.5844], ["C", 0.6666, 0.1694, 0.5841], ["C", 0.8352, 0.5035, 0.5843], ["C", 0.9997, 0.8358, 0.5844], ["C", 0.0007, 0.3352, 0.5856], ["Si", 0.1669, 0.6669, 0.5433], ["Si", 0.3334, 0.0004, 0.5437], ["Si", 0.1664, 0.1666, 0.5433], ["Si", 0.3336, 0.4998, 0.5434], ["Si", 0.4998, 0.8331, 0.5433], ["Si", 0.5003, 0.3336, 0.5434], ["Si", 0.6666, 0.6668, 0.5436], ["Si", 0.8328, 0.0001, 0.5434], ["Si", 0.6666, 0.1672, 0.5433], ["Si", 0.8337, 0.5007, 0.5433], ["Si", 0.9997, 0.8336, 0.5433], ["Si", 0.0001, 0.3336, 0.5437], ["C", 0.1667, 0.5, 0.5296], ["C", 0.3333, 0.8333, 0.5296], ["C", 0.1667, 1.0, 0.5296], ["C", 0.3333, 0.3333, 0.5296], ["C", 0.5, 0.6667, 0.5296], ["C", 0.5, 0.1667, 0.5296], ["C", 0.6667, 0.5, 0.5296], ["C", 0.8333, 0.8333, 0.5296], ["C", 0.6667, 1.0, 0.5296], ["C", 0.8333, 0.3333, 0.5296], ["C", 0.0, 0.6667, 0.5296], ["C", 0.0, 0.1667, 0.5296], ["Si", 0.1667, 0.5, 0.4883], ["Si", 0.3333, 0.8333, 0.4883], ["Si", 0.1667, 1.0, 0.4883], ["Si", 0.3333, 0.3333, 0.4883], ["Si", 0.5, 0.6667, 0.4883], ["Si", 0.5, 0.1667, 0.4883], ["Si", 0.6667, 0.5, 0.4883], ["Si", 0.8333, 0.8333, 0.4883], ["Si", 0.6667, 1.0, 0.4883], ["Si", 0.8333, 0.3333, 0.4883], ["Si", 0.0, 0.6667, 0.4883], ["Si", 0.0, 0.1667, 0.4883], ["C", 0.1667, 0.6667, 0.4745], ["C", 0.3333, 0.0, 0.4745], ["C", 0.1667, 0.1667, 0.4745], ["C", 0.3333, 0.5, 0.4745], ["C", 0.5, 0.8333, 0.4745], ["C", 0.5, 0.3333, 0.4745], ["C", 0.6667, 0.6667, 0.4745], ["C", 0.8333, 0.0, 0.4745], ["C", 0.6667, 0.1667, 0.4745], ["C", 0.8333, 0.5, 0.4745], ["C", 0.0, 0.8333, 0.4745], ["C", 0.0, 0.3333, 0.4745], ["Si", 0.1667, 0.6667, 0.4333], ["Si", 0.3333, 0.0, 0.4333], ["Si", 0.1667, 0.1667, 0.4333], ["Si", 0.3333, 0.5, 0.4333], ["Si", 0.5, 0.8333, 0.4333], ["Si", 0.5, 0.3333, 0.4333], ["Si", 0.6667, 0.6667, 0.4333], ["Si", 0.8333, 0.0, 0.4333], ["Si", 0.6667, 0.1667, 0.4333], ["Si", 0.8333, 0.5, 0.4333], ["Si", 0.0, 0.8333, 0.4333], ["Si", 0.0, 0.3333, 0.4333], ["C", 1.0, 0.5, 0.4197], ["C", 0.1667, 0.8333, 0.4197], ["C", 0.0, 0.0, 0.4197], ["C", 0.1667, 0.3333, 0.4197], ["C", 0.3333, 0.6667, 0.4197], ["C", 0.3333, 0.1667, 0.4197], ["C", 0.5, 0.5, 0.4197], ["C", 0.6667, 0.8333, 0.4197], ["C", 0.5, 1.0, 0.4197], ["C", 0.6667, 0.3333, 0.4197], ["C", 0.8333, 0.6667, 0.4197], ["C", 0.8333, 0.1667, 0.4197], ["Si", 1.0, 0.5, 0.3784], ["Si", 0.1667, 0.8333, 0.3784], ["Si", 0.0, 0.0, 0.3784], ["Si", 0.1667, 0.3333, 0.3784], ["Si", 0.3333, 0.6667, 0.3784], ["Si", 0.3333, 0.1667, 0.3784], ["Si", 0.5, 0.5, 0.3784], ["Si", 0.6667, 0.8333, 0.3784], ["Si", 0.5, 1.0, 0.3784], ["Si", 0.6667, 0.3333, 0.3784], ["Si", 0.8333, 0.6667, 0.3784], ["Si", 0.8333, 0.1667, 0.3784], ["C", 0.1667, 0.6667, 0.3646], ["C", 0.3333, 0.0, 0.3646], ["C", 0.1667, 0.1667, 0.3646], ["C", 0.3333, 0.5, 0.3646], ["C", 0.5, 0.8333, 0.3646], ["C", 0.5, 0.3333, 0.3646], ["C", 0.6667, 0.6667, 0.3646], ["C", 0.8333, 0.0, 0.3646], ["C", 0.6667, 0.1667, 0.3646], ["C", 0.8333, 0.5, 0.3646], ["C", 0.0, 0.8333, 0.3646], ["C", 0.0, 0.3333, 0.3646], ["H", 0.1667, 0.6667, 0.3412], ["H", 0.3333, 0.0, 0.3412], ["H", 0.1667, 0.1667, 0.3412], ["H", 0.3333, 0.5, 0.3412], ["H", 0.5, 0.8333, 0.3412], ["H", 0.5, 0.3333, 0.3412], ["H", 0.6667, 0.6667, 0.3412], ["H", 0.8333, 0.0, 0.3412], ["H", 0.6667, 0.1667, 0.3412], ["H", 0.8333, 0.5, 0.3412], ["H", 0.0, 0.8333, 0.3412], ["H", 0.0, 0.3333, 0.3412], ["Si", 0.0032, 0.5045, 0.9985], ["Si", 0.1686, 0.8354, 0.0003], ["Si", 0.0014, 0.0022, 0.9998], ["Si", 0.1691, 0.3343, 0.9995], ["Si", 0.3359, 0.6647, 0.9991], ["Si", 0.3316, 0.1641, 0.9997], ["Si", 0.5057, 0.5028, 0.9996], ["Si", 0.6677, 0.8364, 0.0018], ["Si", 0.5004, 0.0002, 0.9988], ["Si", 0.6689, 0.3343, 0.9996], ["Si", 0.8331, 0.6722, 0.0014], ["Si", 0.8366, 0.17, 0.0006], ["C", 0.1695, 0.6678, 0.0132], ["C", 0.3345, 0.0006, 0.014], ["C", 0.1674, 0.1677, 0.014], ["C", 0.3375, 0.4998, 0.0132], ["C", 0.4996, 0.8333, 0.0135], ["C", 0.5015, 0.3337, 0.0125], ["C", 0.6668, 0.6685, 0.0147], ["C", 0.8351, 0.0021, 0.0141], ["C", 0.6684, 0.1689, 0.0136], ["C", 0.8348, 0.5029, 0.0128], ["C", 0.0011, 0.8355, 0.0138], ["C", 0.0035, 0.3381, 0.0133], ["Si", 0.1673, 0.6667, 0.0545], ["Si", 0.3336, 0.0001, 0.0548], ["Si", 0.1667, 0.1668, 0.0549], ["Si", 0.3341, 0.4999, 0.0546], ["Si", 0.4994, 0.8333, 0.0548], ["Si", 0.5, 0.3332, 0.0545], ["Si", 0.6662, 0.6667, 0.0555], ["Si", 0.8338, 0.0005, 0.0552], ["Si", 0.6667, 0.1671, 0.0547], ["Si", 0.8338, 0.5002, 0.0546], ["Si", 0.0004, 0.834, 0.055], ["Si", 0.0008, 0.3346, 0.0546], ["C", 0.1667, 0.5, 0.0686], ["C", 0.3333, 0.8333, 0.0686], ["C", 0.1667, 1.0, 0.0686], ["C", 0.3333, 0.3333, 0.0686], ["C", 0.5, 0.6667, 0.0686], ["C", 0.5, 0.1667, 0.0686], ["C", 0.6667, 0.5, 0.0686], ["C", 0.8333, 0.8333, 0.0686], ["C", 0.6667, 1.0, 0.0686], ["C", 0.8333, 0.3333, 0.0686], ["C", 0.0, 0.6667, 0.0686], ["C", 0.0, 0.1667, 0.0686], ["Si", 0.1667, 0.5, 0.1099], ["Si", 0.3333, 0.8333, 0.1099], ["Si", 0.1667, 1.0, 0.1099], ["Si", 0.3333, 0.3333, 0.1099], ["Si", 0.5, 0.6667, 0.1099], ["Si", 0.5, 0.1667, 0.1099], ["Si", 0.6667, 0.5, 0.1099], ["Si", 0.8333, 0.8333, 0.1099], ["Si", 0.6667, 1.0, 0.1099], ["Si", 0.8333, 0.3333, 0.1099], ["Si", 0.0, 0.6667, 0.1099], ["Si", 0.0, 0.1667, 0.1099], ["C", 0.1667, 0.6667, 0.1237], ["C", 0.3333, 0.0, 0.1237], ["C", 0.1667, 0.1667, 0.1237], ["C", 0.3333, 0.5, 0.1237], ["C", 0.5, 0.8333, 0.1237], ["C", 0.5, 0.3333, 0.1237], ["C", 0.6667, 0.6667, 0.1237], ["C", 0.8333, 0.0, 0.1237], ["C", 0.6667, 0.1667, 0.1237], ["C", 0.8333, 0.5, 0.1237], ["C", 0.0, 0.8333, 0.1237], ["C", 0.0, 0.3333, 0.1237], ["Si", 0.1667, 0.6667, 0.1649], ["Si", 0.3333, 0.0, 0.1649], ["Si", 0.1667, 0.1667, 0.1649], ["Si", 0.3333, 0.5, 0.1649], ["Si", 0.5, 0.8333, 0.1649], ["Si", 0.5, 0.3333, 0.1649], ["Si", 0.6667, 0.6667, 0.1649], ["Si", 0.8333, 0.0, 0.1649], ["Si", 0.6667, 0.1667, 0.1649], ["Si", 0.8333, 0.5, 0.1649], ["Si", 0.0, 0.8333, 0.1649], ["Si", 0.0, 0.3333, 0.1649], ["C", 1.0, 0.5, 0.1785], ["C", 0.1667, 0.8333, 0.1785], ["C", 0.0, 0.0, 0.1785], ["C", 0.1667, 0.3333, 0.1785], ["C", 0.3333, 0.6667, 0.1785], ["C", 0.3333, 0.1667, 0.1785], ["C", 0.5, 0.5, 0.1785], ["C", 0.6667, 0.8333, 0.1785], ["C", 0.5, 1.0, 0.1785], ["C", 0.6667, 0.3333, 0.1785], ["C", 0.8333, 0.6667, 0.1785], ["C", 0.8333, 0.1667, 0.1785], ["Si", 1.0, 0.5, 0.2199], ["Si", 0.1667, 0.8333, 0.2199], ["Si", 0.0, 0.0, 0.2199], ["Si", 0.1667, 0.3333, 0.2199], ["Si", 0.3333, 0.6667, 0.2199], ["Si", 0.3333, 0.1667, 0.2199], ["Si", 0.5, 0.5, 0.2199], ["Si", 0.6667, 0.8333, 0.2199], ["Si", 0.5, 1.0, 0.2199], ["Si", 0.6667, 0.3333, 0.2199], ["Si", 0.8333, 0.6667, 0.2199], ["Si", 0.8333, 0.1667, 0.2199], ["C", 0.1667, 0.6667, 0.2336], ["C", 0.3333, 0.0, 0.2336], ["C", 0.1667, 0.1667, 0.2336], ["C", 0.3333, 0.5, 0.2336], ["C", 0.5, 0.8333, 0.2336], ["C", 0.5, 0.3333, 0.2336], ["C", 0.6667, 0.6667, 0.2336], ["C", 0.8333, 0.0, 0.2336], ["C", 0.6667, 0.1667, 0.2336], ["C", 0.8333, 0.5, 0.2336], ["C", 0.0, 0.8333, 0.2336], ["C", 0.0, 0.3333, 0.2336], ["H", 0.1667, 0.6667, 0.257], ["H", 0.3333, 0.0, 0.257], ["H", 0.1667, 0.1667, 0.257], ["H", 0.3333, 0.5, 0.257], ["H", 0.5, 0.8333, 0.257], ["H", 0.5, 0.3333, 0.257], ["H", 0.6667, 0.6667, 0.257], ["H", 0.8333, 0.0, 0.257], ["H", 0.6667, 0.1667, 0.257], ["H", 0.8333, 0.5, 0.257], ["H", 0.0, 0.8333, 0.257], ["H", 0.0, 0.3333, 0.257], ["O", 0.6514, 0.5832, 0.8185], ["Ta", 0.2458, 0.236, 0.7614], ["Ta", 0.2398, 0.3113, 0.8853], ["Ta", 0.9114, 0.7918, 0.8885], ["Mg", 0.1453, 0.0053, 0.7026], ["O", 0.5204, 0.9997, 0.6331], ["O", 0.9402, 0.4021, 0.7435], ["O", 0.1863, 0.5648, 0.7918], ["O", 0.4612, 0.6664, 0.7919], ["O", 0.4726, 0.5671, 0.7379], ["O", 0.0052, 0.5158, 0.6344], ["Mg", 0.6721, 0.4989, 0.6588], ["O", 0.7843, 0.6157, 0.9118], ["O", 0.3727, 0.3664, 0.8529], ["Ta", 0.0553, 0.0552, 0.8267], ["Mg", 0.9821, 0.4517, 0.7856], ["Mg", 0.6766, 0.1538, 0.9452], ["O", 0.4952, 0.3211, 0.6843], ["O", 0.1599, 0.673, 0.684], ["Ta", 0.7611, 0.1967, 0.749], ["O", 0.2036, 0.3752, 0.746], ["O", 0.3665, 0.3245, 0.914], ["O", 0.5022, 0.4958, 0.6349], ["O", 0.1691, 0.3331, 0.9639], ["O", 0.9961, 0.8278, 0.6844], ["Mg", 0.4922, 0.665, 0.659], ["O", 0.6701, 0.6705, 0.6832], ["O", 0.3281, 0.6471, 0.9635], ["O", 0.2264, 0.0636, 0.8294], ["O", 0.8492, 0.5193, 0.6812], ["O", 0.7792, 0.1458, 0.906], ["Ta", 0.6124, 0.1012, 0.8841], ["O", 0.5087, 0.838, 0.6835], ["Mg", 0.0416, 0.3195, 0.7181], ["O", 0.7991, 0.2176, 0.79], ["O", 0.8907, 0.562, 0.7953], ["O", 0.5209, 0.513, 0.9626], ["O", 0.5083, 0.6537, 0.9153], ["O", 0.1475, 0.8187, 0.6332], ["O", 0.3801, 0.3481, 0.7917], ["Mg", 0.0002, 0.1701, 0.9445], ["O", 0.9158, 0.9291, 0.8583], ["Ta", 0.3291, 0.3199, 0.6634], ["Mg", 0.8969, 0.0967, 0.8788], ["Mg", 0.1599, 0.9915, 0.9437], ["O", 0.1199, 0.0544, 0.7425], ["O", 0.9257, 0.8726, 0.8004], ["O", 0.0023, 0.5223, 0.9624], ["Ta", 0.8471, 0.6795, 0.8165], ["O", 0.6506, 0.1648, 0.6835], ["O", 0.6738, 0.3384, 0.9624], ["Ta", 0.0207, 0.6905, 0.663], ["Ta", 0.683, 0.7076, 0.9375], ["O", 0.3316, 0.6535, 0.6338], ["O", 0.076, 0.1521, 0.7897], ["Mg", 0.3371, 0.4808, 0.9423], ["O", 0.66, 0.8358, 0.6347], ["O", 0.5135, 0.9002, 0.8853], ["O", 0.5719, 0.0596, 0.7373], ["O", 0.7464, 0.1201, 0.8492], ["Mg", 0.4859, 0.2828, 0.9397], ["Ta", 0.5092, 0.1792, 0.7101], ["Mg", 0.339, 0.8185, 0.7042], ["Ta", 0.3263, 0.586, 0.7619], ["O", 0.0063, 0.0077, 0.9642], ["O", 0.2427, 0.4772, 0.8987], ["O", 0.1744, 0.3299, 0.6342], ["O", 0.3332, 0.1905, 0.6335], ["O", 0.0684, 0.164, 0.9054], ["O", 0.7523, 0.85, 0.7422], ["O", 0.5384, 0.1712, 0.852], ["Mg", 0.4464, 0.5298, 0.8244], ["O", 0.8401, 0.674, 0.6348], ["O", 0.3354, 0.0066, 0.7027], ["O", 0.8157, 0.0044, 0.6781], ["O", 0.6793, 0.3208, 0.7345], ["O", 0.9206, 0.6846, 0.8544], ["O", 0.6847, 0.3513, 0.6339], ["Mg", 0.8351, 0.5209, 0.9456], ["O", 0.798, 0.8606, 0.9109], ["O", 0.4084, 0.2435, 0.7407], ["O", 0.2401, 0.7186, 0.9049], ["O", 0.9875, 0.0042, 0.6339], ["Mg", 0.9275, 0.9915, 0.7606], ["O", 0.0018, 0.3388, 0.6791], ["Ta", 0.6493, 0.9995, 0.6635], ["O", 0.5745, 0.2581, 0.799], ["Mg", 0.1868, 0.6878, 0.9458], ["O", 0.3189, 0.7235, 0.7409], ["O", 0.4884, 0.9501, 0.8098], ["O", 0.0775, 0.2088, 0.8507], ["Mg", 0.4212, 0.2442, 0.8285], ["O", 0.843, 0.1723, 0.9652], ["Mg", 0.837, 0.3418, 0.6591], ["Ta", 0.6605, 0.6756, 0.7249], ["O", 0.8225, 0.1669, 0.6341], ["O", 0.6712, 0.8258, 0.9656], ["Mg", 0.3572, 0.7437, 0.8145], ["O", 0.1647, 0.8359, 0.9647], ["O", 0.3747, 0.6522, 0.8498], ["O", 0.0821, 0.8818, 0.9064], ["O", 0.7399, 0.577, 0.7436], ["Mg", 0.8382, 0.8454, 0.6594], ["Mg", 0.9929, 0.1669, 0.6585], ["Mg", 0.1711, 0.5054, 0.6596], ["O", 0.3254, 0.1561, 0.9641], ["Mg", 0.8534, 0.5039, 0.7233], ["O", 0.8155, 0.6739, 0.9651], ["Mg", 0.5822, 0.3908, 0.7676], ["Ta", 0.6277, 0.1328, 0.8178], ["O", 0.5519, 0.1803, 0.913], ["Ta", 0.3816, 0.6932, 0.8898], ["O", 0.1693, 0.1829, 0.6845], ["O", 0.5091, 0.0049, 0.9641], ["O", 0.3354, 0.4865, 0.6789], ["O", 0.8866, 0.1367, 0.737]]}, "structure_after_r2scan": {"lattice_angstrom": [[9.228, 5.328, 0.0], [-9.228, 5.328, 0.0], [0.0, 0.0, 45.809]], "sites_fractional": [["Si", 0.0016, 0.5034, 0.5979], ["Si", 0.1653, 0.832, 0.5978], ["Si", 0.9986, 0.0002, 0.5986], ["Si", 0.1688, 0.3317, 0.5979], ["Si", 0.3329, 0.6646, 0.5989], ["Si", 0.3335, 0.1687, 0.5983], ["Si", 0.4998, 0.4972, 0.5984], ["Si", 0.6648, 0.8338, 0.5981], ["Si", 0.5023, 0.9999, 0.5981], ["Si", 0.6685, 0.3343, 0.5986], ["Si", 0.8355, 0.6679, 0.5981], ["Si", 0.8298, 0.1654, 0.5978], ["C", 0.1682, 0.6672, 0.5843], ["C", 0.3338, 0.0004, 0.586], ["C", 0.1659, 0.1653, 0.5843], ["C", 0.3343, 0.4986, 0.5846], ["C", 0.4986, 0.8317, 0.5845], ["C", 0.5013, 0.3332, 0.5846], ["C", 0.6666, 0.6665, 0.5855], ["C", 0.8316, 0.9998, 0.5845], ["C", 0.6663, 0.1677, 0.5841], ["C", 0.8348, 0.5016, 0.5844], ["C", 0.0, 0.8343, 0.5844], ["C", 0.0006, 0.3336, 0.5857], ["Si", 0.167, 0.6667, 0.5433], ["Si", 0.3334, 0.0001, 0.5438], ["Si", 0.1664, 0.1663, 0.5433], ["Si", 0.3336, 0.4995, 0.5434], ["Si", 0.4996, 0.8329, 0.5434], ["Si", 0.5002, 0.3333, 0.5434], ["Si", 0.6665, 0.6665, 0.5436], ["Si", 0.8327, 0.9998, 0.5434], ["Si", 0.6665, 0.1668, 0.5433], ["Si", 0.8337, 0.5004, 0.5433], ["Si", 0.9998, 0.8334, 0.5433], ["Si", 0.0001, 0.3333, 0.5436], ["C", 0.1667, 0.5, 0.5296], ["C", 0.3333, 0.8333, 0.5296], ["C", 0.1667, 1.0, 0.5296], ["C", 0.3333, 0.3333, 0.5296], ["C", 0.5, 0.6667, 0.5296], ["C", 0.5, 0.1667, 0.5296], ["C", 0.6667, 0.5, 0.5296], ["C", 0.8333, 0.8333, 0.5296], ["C", 0.6667, 1.0, 0.5296], ["C", 0.8333, 0.3333, 0.5296], ["C", 0.0, 0.6667, 0.5296], ["C", 0.0, 0.1667, 0.5296], ["Si", 0.1667, 0.5, 0.4883], ["Si", 0.3333, 0.8333, 0.4883], ["Si", 0.1667, 1.0, 0.4883], ["Si", 0.3333, 0.3333, 0.4883], ["Si", 0.5, 0.6667, 0.4883], ["Si", 0.5, 0.1667, 0.4883], ["Si", 0.6667, 0.5, 0.4883], ["Si", 0.8333, 0.8333, 0.4883], ["Si", 0.6667, 1.0, 0.4883], ["Si", 0.8333, 0.3333, 0.4883], ["Si", 0.0, 0.6667, 0.4883], ["Si", 0.0, 0.1667, 0.4883], ["C", 0.1667, 0.6667, 0.4745], ["C", 0.3333, 0.0, 0.4745], ["C", 0.1667, 0.1667, 0.4745], ["C", 0.3333, 0.5, 0.4745], ["C", 0.5, 0.8333, 0.4745], ["C", 0.5, 0.3333, 0.4745], ["C", 0.6667, 0.6667, 0.4745], ["C", 0.8333, 0.0, 0.4745], ["C", 0.6667, 0.1667, 0.4745], ["C", 0.8333, 0.5, 0.4745], ["C", 0.0, 0.8333, 0.4745], ["C", 0.0, 0.3333, 0.4745], ["Si", 0.1667, 0.6667, 0.4333], ["Si", 0.3333, 0.0, 0.4333], ["Si", 0.1667, 0.1667, 0.4333], ["Si", 0.3333, 0.5, 0.4333], ["Si", 0.5, 0.8333, 0.4333], ["Si", 0.5, 0.3333, 0.4333], ["Si", 0.6667, 0.6667, 0.4333], ["Si", 0.8333, 0.0, 0.4333], ["Si", 0.6667, 0.1667, 0.4333], ["Si", 0.8333, 0.5, 0.4333], ["Si", 0.0, 0.8333, 0.4333], ["Si", 0.0, 0.3333, 0.4333], ["C", 1.0, 0.5, 0.4197], ["C", 0.1667, 0.8333, 0.4197], ["C", 0.0, 0.0, 0.4197], ["C", 0.1667, 0.3333, 0.4197], ["C", 0.3333, 0.6667, 0.4197], ["C", 0.3333, 0.1667, 0.4197], ["C", 0.5, 0.5, 0.4197], ["C", 0.6667, 0.8333, 0.4197], ["C", 0.5, 1.0, 0.4197], ["C", 0.6667, 0.3333, 0.4197], ["C", 0.8333, 0.6667, 0.4197], ["C", 0.8333, 0.1667, 0.4197], ["Si", 1.0, 0.5, 0.3784], ["Si", 0.1667, 0.8333, 0.3784], ["Si", 0.0, 0.0, 0.3784], ["Si", 0.1667, 0.3333, 0.3784], ["Si", 0.3333, 0.6667, 0.3784], ["Si", 0.3333, 0.1667, 0.3784], ["Si", 0.5, 0.5, 0.3784], ["Si", 0.6667, 0.8333, 0.3784], ["Si", 0.5, 1.0, 0.3784], ["Si", 0.6667, 0.3333, 0.3784], ["Si", 0.8333, 0.6667, 0.3784], ["Si", 0.8333, 0.1667, 0.3784], ["C", 0.1667, 0.6667, 0.3646], ["C", 0.3333, 0.0, 0.3646], ["C", 0.1667, 0.1667, 0.3646], ["C", 0.3333, 0.5, 0.3646], ["C", 0.5, 0.8333, 0.3646], ["C", 0.5, 0.3333, 0.3646], ["C", 0.6667, 0.6667, 0.3646], ["C", 0.8333, 0.0, 0.3646], ["C", 0.6667, 0.1667, 0.3646], ["C", 0.8333, 0.5, 0.3646], ["C", 0.0, 0.8333, 0.3646], ["C", 0.0, 0.3333, 0.3646], ["H", 0.1667, 0.6667, 0.3412], ["H", 0.3333, 0.0, 0.3412], ["H", 0.1667, 0.1667, 0.3412], ["H", 0.3333, 0.5, 0.3412], ["H", 0.5, 0.8333, 0.3412], ["H", 0.5, 0.3333, 0.3412], ["H", 0.6667, 0.6667, 0.3412], ["H", 0.8333, 0.0, 0.3412], ["H", 0.6667, 0.1667, 0.3412], ["H", 0.8333, 0.5, 0.3412], ["H", 0.0, 0.8333, 0.3412], ["H", 0.0, 0.3333, 0.3412], ["Si", 0.0007, 0.5025, 0.9986], ["Si", 0.1668, 0.8334, 0.0002], ["Si", 0.9992, 0.0002, 0.9999], ["Si", 0.166, 0.3318, 0.9995], ["Si", 0.3332, 0.6628, 0.9991], ["Si", 0.3285, 0.1611, 0.9995], ["Si", 0.5024, 0.5005, 0.0001], ["Si", 0.6655, 0.8345, 0.002], ["Si", 0.4984, 0.9983, 0.9989], ["Si", 0.666, 0.3316, 0.9995], ["Si", 0.8306, 0.6701, 0.0017], ["Si", 0.8343, 0.1679, 0.0005], ["C", 0.1673, 0.6661, 0.0131], ["C", 0.3327, 0.9987, 0.0139], ["C", 0.1654, 0.1659, 0.0138], ["C", 0.3345, 0.4978, 0.0132], ["C", 0.4976, 0.8314, 0.0134], ["C", 0.4989, 0.3315, 0.0124], ["C", 0.6645, 0.6668, 0.0149], ["C", 0.8331, 0.0004, 0.014], ["C", 0.6666, 0.167, 0.0135], ["C", 0.8323, 0.5008, 0.0127], ["C", 0.9995, 0.8337, 0.0137], ["C", 0.0011, 0.3362, 0.0132], ["Si", 0.1669, 0.6664, 0.0546], ["Si", 0.3333, 0.9996, 0.0548], ["Si", 0.1664, 0.1664, 0.0548], ["Si", 0.3336, 0.4994, 0.0547], ["Si", 0.499, 0.8329, 0.0547], ["Si", 0.4995, 0.3326, 0.0545], ["Si", 0.6658, 0.6664, 0.0556], ["Si", 0.8335, 0.0002, 0.0551], ["Si", 0.6664, 0.1668, 0.0547], ["Si", 0.8333, 0.4997, 0.0547], ["Si", 0.0002, 0.8337, 0.055], ["Si", 0.0004, 0.3343, 0.0546], ["C", 0.1667, 0.5, 0.0686], ["C", 0.3333, 0.8333, 0.0686], ["C", 0.1667, 1.0, 0.0686], ["C", 0.3333, 0.3333, 0.0686], ["C", 0.5, 0.6667, 0.0686], ["C", 0.5, 0.1667, 0.0686], ["C", 0.6667, 0.5, 0.0686], ["C", 0.8333, 0.8333, 0.0686], ["C", 0.6667, 1.0, 0.0686], ["C", 0.8333, 0.3333, 0.0686], ["C", 0.0, 0.6667, 0.0686], ["C", 0.0, 0.1667, 0.0686], ["Si", 0.1667, 0.5, 0.1099], ["Si", 0.3333, 0.8333, 0.1099], ["Si", 0.1667, 1.0, 0.1099], ["Si", 0.3333, 0.3333, 0.1099], ["Si", 0.5, 0.6667, 0.1099], ["Si", 0.5, 0.1667, 0.1099], ["Si", 0.6667, 0.5, 0.1099], ["Si", 0.8333, 0.8333, 0.1099], ["Si", 0.6667, 1.0, 0.1099], ["Si", 0.8333, 0.3333, 0.1099], ["Si", 0.0, 0.6667, 0.1099], ["Si", 0.0, 0.1667, 0.1099], ["C", 0.1667, 0.6667, 0.1237], ["C", 0.3333, 0.0, 0.1237], ["C", 0.1667, 0.1667, 0.1237], ["C", 0.3333, 0.5, 0.1237], ["C", 0.5, 0.8333, 0.1237], ["C", 0.5, 0.3333, 0.1237], ["C", 0.6667, 0.6667, 0.1237], ["C", 0.8333, 0.0, 0.1237], ["C", 0.6667, 0.1667, 0.1237], ["C", 0.8333, 0.5, 0.1237], ["C", 0.0, 0.8333, 0.1237], ["C", 0.0, 0.3333, 0.1237], ["Si", 0.1667, 0.6667, 0.1649], ["Si", 0.3333, 0.0, 0.1649], ["Si", 0.1667, 0.1667, 0.1649], ["Si", 0.3333, 0.5, 0.1649], ["Si", 0.5, 0.8333, 0.1649], ["Si", 0.5, 0.3333, 0.1649], ["Si", 0.6667, 0.6667, 0.1649], ["Si", 0.8333, 0.0, 0.1649], ["Si", 0.6667, 0.1667, 0.1649], ["Si", 0.8333, 0.5, 0.1649], ["Si", 0.0, 0.8333, 0.1649], ["Si", 0.0, 0.3333, 0.1649], ["C", 1.0, 0.5, 0.1785], ["C", 0.1667, 0.8333, 0.1785], ["C", 0.0, 0.0, 0.1785], ["C", 0.1667, 0.3333, 0.1785], ["C", 0.3333, 0.6667, 0.1785], ["C", 0.3333, 0.1667, 0.1785], ["C", 0.5, 0.5, 0.1785], ["C", 0.6667, 0.8333, 0.1785], ["C", 0.5, 1.0, 0.1785], ["C", 0.6667, 0.3333, 0.1785], ["C", 0.8333, 0.6667, 0.1785], ["C", 0.8333, 0.1667, 0.1785], ["Si", 1.0, 0.5, 0.2199], ["Si", 0.1667, 0.8333, 0.2199], ["Si", 0.0, 0.0, 0.2199], ["Si", 0.1667, 0.3333, 0.2199], ["Si", 0.3333, 0.6667, 0.2199], ["Si", 0.3333, 0.1667, 0.2199], ["Si", 0.5, 0.5, 0.2199], ["Si", 0.6667, 0.8333, 0.2199], ["Si", 0.5, 1.0, 0.2199], ["Si", 0.6667, 0.3333, 0.2199], ["Si", 0.8333, 0.6667, 0.2199], ["Si", 0.8333, 0.1667, 0.2199], ["C", 0.1667, 0.6667, 0.2336], ["C", 0.3333, 0.0, 0.2336], ["C", 0.1667, 0.1667, 0.2336], ["C", 0.3333, 0.5, 0.2336], ["C", 0.5, 0.8333, 0.2336], ["C", 0.5, 0.3333, 0.2336], ["C", 0.6667, 0.6667, 0.2336], ["C", 0.8333, 0.0, 0.2336], ["C", 0.6667, 0.1667, 0.2336], ["C", 0.8333, 0.5, 0.2336], ["C", 0.0, 0.8333, 0.2336], ["C", 0.0, 0.3333, 0.2336], ["H", 0.1667, 0.6667, 0.257], ["H", 0.3333, 0.0, 0.257], ["H", 0.1667, 0.1667, 0.257], ["H", 0.3333, 0.5, 0.257], ["H", 0.5, 0.8333, 0.257], ["H", 0.5, 0.3333, 0.257], ["H", 0.6667, 0.6667, 0.257], ["H", 0.8333, 0.0, 0.257], ["H", 0.6667, 0.1667, 0.257], ["H", 0.8333, 0.5, 0.257], ["H", 0.0, 0.8333, 0.257], ["H", 0.0, 0.3333, 0.257], ["O", 0.639, 0.529, 0.8072], ["Ta", 0.2267, 0.206, 0.7605], ["Ta", 0.236, 0.3004, 0.8848], ["Ta", 0.8919, 0.7836, 0.8883], ["Mg", 0.1445, 0.9966, 0.7012], ["O", 0.5213, 0.9994, 0.6334], ["O", 0.9406, 0.3947, 0.7426], ["O", 0.2027, 0.5463, 0.7878], ["O", 0.4734, 0.6492, 0.7919], ["O", 0.5056, 0.5186, 0.7444], ["O", 0.0048, 0.5124, 0.6343], ["Mg", 0.6718, 0.4952, 0.658], ["O", 0.7706, 0.6064, 0.9126], ["O", 0.3715, 0.3487, 0.853], ["Ta", 0.0378, 0.0397, 0.826], ["Mg", 0.9975, 0.4459, 0.7838], ["Mg", 0.6734, 0.1484, 0.9448], ["O", 0.4893, 0.313, 0.6854], ["O", 0.1543, 0.6664, 0.6851], ["Ta", 0.7585, 0.1975, 0.7489], ["O", 0.2058, 0.3556, 0.7435], ["O", 0.3612, 0.3172, 0.9141], ["O", 0.5003, 0.4919, 0.6352], ["O", 0.1647, 0.3288, 0.9638], ["O", 0.993, 0.8219, 0.6834], ["Mg", 0.4918, 0.6613, 0.6588], ["O", 0.6675, 0.6629, 0.6837], ["O", 0.3229, 0.6428, 0.9636], ["O", 0.2039, 0.0377, 0.8288], ["O", 0.8465, 0.5119, 0.6801], ["O", 0.7753, 0.1404, 0.9054], ["Ta", 0.6057, 0.0903, 0.8837], ["O", 0.5099, 0.8353, 0.6828], ["Mg", 0.0372, 0.3029, 0.7172], ["O", 0.7896, 0.2103, 0.7899], ["O", 0.9284, 0.5681, 0.7982], ["O", 0.5154, 0.5104, 0.9628], ["O", 0.4957, 0.6428, 0.9154], ["O", 0.1479, 0.8152, 0.6334], ["O", 0.3509, 0.3207, 0.7924], ["Mg", 0.9959, 0.1654, 0.9443], ["O", 0.9027, 0.9265, 0.8588], ["Ta", 0.3269, 0.3161, 0.6634], ["Mg", 0.8948, 0.1003, 0.8773], ["Mg", 0.1512, 0.9831, 0.9434], ["O", 0.0983, 0.0277, 0.7415], ["O", 0.9042, 0.8506, 0.8013], ["O", 0.999, 0.52, 0.9624], ["Ta", 0.8338, 0.654, 0.8134], ["O", 0.6511, 0.1596, 0.6852], ["O", 0.6692, 0.3341, 0.9623], ["Ta", 0.019, 0.6852, 0.6624], ["Ta", 0.6713, 0.6959, 0.9385], ["O", 0.3304, 0.6509, 0.6341], ["O", 0.0529, 0.1291, 0.7885], ["Mg", 0.3308, 0.4763, 0.9423], ["O", 0.6607, 0.8336, 0.6347], ["O", 0.5084, 0.8894, 0.8858], ["O", 0.5675, 0.061, 0.7389], ["O", 0.741, 0.1184, 0.8489], ["Mg", 0.4805, 0.2723, 0.9394], ["Ta", 0.5061, 0.1725, 0.7104], ["Mg", 0.3398, 0.8067, 0.7038], ["Ta", 0.3494, 0.5608, 0.7603], ["O", 0.0022, 0.0042, 0.9642], ["O", 0.2345, 0.465, 0.8968], ["O", 0.1743, 0.3279, 0.6345], ["O", 0.3324, 0.1877, 0.6338], ["O", 0.0627, 0.1572, 0.9046], ["O", 0.7215, 0.8351, 0.7424], ["O", 0.5194, 0.1452, 0.8512], ["Mg", 0.4429, 0.5035, 0.8228], ["O", 0.8392, 0.6704, 0.6347], ["O", 0.3351, 0.9971, 0.7028], ["O", 0.8171, 0.0014, 0.6783], ["O", 0.674, 0.3287, 0.7359], ["O", 0.8693, 0.6629, 0.8536], ["O", 0.6817, 0.3457, 0.6338], ["Mg", 0.8307, 0.5173, 0.9458], ["O", 0.7823, 0.8492, 0.9109], ["O", 0.3908, 0.2119, 0.7424], ["O", 0.2308, 0.704, 0.9038], ["O", 0.9883, 0.0012, 0.6338], ["Mg", 0.9064, 0.9716, 0.759], ["O", 0.9994, 0.3331, 0.6789], ["Ta", 0.6505, 0.9962, 0.6632], ["O", 0.5465, 0.2276, 0.798], ["Mg", 0.1835, 0.6839, 0.9454], ["O", 0.3555, 0.6965, 0.7366], ["O", 0.4873, 0.9296, 0.8085], ["O", 0.0743, 0.2019, 0.8492], ["Mg", 0.3999, 0.214, 0.8281], ["O", 0.8398, 0.1697, 0.9651], ["Mg", 0.8365, 0.3381, 0.658], ["Ta", 0.6754, 0.6665, 0.7253], ["O", 0.8217, 0.1629, 0.6341], ["O", 0.6662, 0.8212, 0.9657], ["Mg", 0.3608, 0.7225, 0.8118], ["O", 0.1623, 0.8321, 0.9646], ["O", 0.3743, 0.6388, 0.8488], ["O", 0.0648, 0.8686, 0.9057], ["O", 0.8155, 0.6337, 0.7399], ["Mg", 0.8378, 0.8416, 0.6587], ["Mg", 0.992, 0.1625, 0.6577], ["Mg", 0.1698, 0.5008, 0.6595], ["O", 0.3199, 0.1501, 0.9639], ["Mg", 0.8611, 0.4995, 0.7217], ["O", 0.8098, 0.6695, 0.9654], ["Mg", 0.5519, 0.3747, 0.77], ["Ta", 0.6145, 0.1158, 0.8167], ["O", 0.5468, 0.1725, 0.9123], ["Ta", 0.3747, 0.6818, 0.8887], ["O", 0.1682, 0.1789, 0.685], ["O", 0.5065, 0.0026, 0.9641], ["O", 0.3357, 0.4833, 0.6797], ["O", 0.8785, 0.1277, 0.7379]]}, "definitions": "The barrier for holes is the channel's valence edge less the insulator's, and that for electrons is the insulator's conduction edge less the channel's. By our own rule, the glass's valence edge passes over one filled level for every 20 anions, which in oxides usually puts it 0.2 to 0.7 eV under the highest, and with nitrogen can put it further. Its conduction edge passes over up to as many empty levels that are spread over fewer than ten atoms.", "run_times": ["r²SCAN and HSE06 on the channel's crystal (8 atoms): 8 s on 16 vCPUs (Intel Xeon).", "melt, quench and vibrations of the glass with PET-MAD, 6 runs (117 atoms): 2,294 to 2,632 s each on 4 vCPUs (AMD EPYC).", "r²SCAN relaxation of the glass in the DFT code, 6 runs (117 atoms): 145 to 915 s each on 16 vCPUs (AMD EPYC, Intel Xeon).", "levels of the glass in the DFT code, once with HSE06 and twice with dielectric-dependent PBE0, 6 runs (117 atoms): 263 to 670 s each on 16 vCPUs (AMD EPYC, Intel Xeon).", "melt and quench of the insulator on the channel with PET-MAD, 10 runs (284 atoms): 1,357 to 2,039 s each on 16 vCPUs (AMD EPYC).", "r²SCAN relaxation of the stack in the DFT code, 10 runs (380 atoms): 236 to 655 s each on 16 vCPUs (Intel Xeon)."]}